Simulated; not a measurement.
{"material": "amorphous Si₆₄Al₃₆ oxynitride with 55% N", "nominal_atomic_percent": {"Al": 14.83, "N": 32.34, "O": 26.46, "Si": 26.37}, "how_its_cells_were_made": "The learned potential PET-MAD-S 1.6 cooled 6 melts of about 101 atoms (starting temperature 3700 to 4200 K) at 82 to 92 K/ps, with its pressure corrected to DFT's, to 45% of their starting temperature, and then to 300 K in a few ps. VASP, in r²SCAN+rVV10 without spin, then relaxed each glass's atoms and volume at 0 K. Springs kept the hot anions from pairing. So fast a quench leaves more disorder than a real glass has, and the composition may really crystallise or unmix.", "cell": "Number 6 of 6. One cell's values scatter about the glass's.", "atoms_in_the_cell": {"Al": 15, "N": 31, "O": 26, "Si": 25}, "structure": {"method": "A learned potential's quench, last relaxed in r²SCAN+rVV10 by our DFT code.", "cubic_cell_side_angstrom": 10.349, "positions_angstrom": {"Al": [[9.47, 1.85, 9.73], [6.81, 0.59, 1.09], [7.62, 8.25, 2.62], [7.71, 6.44, 4.63], [0.95, 3.74, 5.16], [3.14, 7.92, 7.21], [10.27, 9.18, 5.35], [1.2, 1.24, 3.75], [3.98, 10.17, 2.21], [6.06, 6.97, 7.37], [1.65, 5.65, 2.86], [2.42, 1.95, 0.82], [5.34, 8.61, 4.81], [9.38, 4.09, 7.6], [9.09, 8.14, 0.03]], "N": [[9.74, 0.96, 8.16], [3.29, 6.08, 2.06], [1.07, 9.65, 6.84], [6.89, 4.51, 9.92], [0.33, 4.56, 1.78], [10.04, 9.21, 1.3], [8.57, 2.84, 6.58], [8.18, 9.98, 3.1], [1.55, 5.42, 4.67], [9.04, 6.3, 0.33], [5.98, 2.22, 0.86], [0.73, 1.69, 5.67], [9.44, 3.75, 9.49], [9.42, 8.42, 8.53], [6.02, 10.32, 5.06], [1.07, 9.59, 3.8], [2.63, 8.92, 1.2], [3.26, 3.42, 1.58], [3.9, 8.66, 3.42], [4.9, 2.77, 8.83], [10.03, 7.4, 5.86], [8.59, 6.7, 3.03], [8.24, 3.96, 1.9], [2.67, 1.07, 2.45], [10.18, 1.63, 2.61], [8.51, 0.99, 0.61], [3.21, 0.21, 5.32], [8.73, 5.74, 7.97], [5.89, 10.3, 9.83], [9.67, 3.74, 4.26], [1.99, 6.5, 7.34]], "O": [[4.79, 2.21, 6.27], [4.29, 5.11, 10.02], [0.92, 2.41, 0.06], [1.2, 9.96, 9.52], [2.38, 7.93, 5.45], [7.5, 2.09, 4.3], [3.46, 0.8, 10.2], [2.16, 2.89, 4.08], [3.41, 8.78, 8.73], [4.99, 7.87, 0.85], [1.03, 7.24, 2.59], [5.55, 5.34, 7.69], [2.72, 1.48, 7.67], [8.88, 0.14, 5.6], [5.63, 4.68, 1.93], [3.15, 4.04, 7.36], [6.51, 7.66, 3.96], [4.71, 2.1, 3.79], [4.8, 7.85, 6.4], [0.69, 4.19, 7.01], [7.31, 4.8, 5.05], [1.59, 4.83, 9.49], [5.67, 10.18, 2.16], [7.53, 7.34, 6.37], [7.43, 8.52, 0.78], [6.32, 7.71, 8.9]], "Si": [[3.73, 7.67, 1.87], [3.36, 2.54, 3.03], [2.63, 9.18, 4.43], [1.27, 6.64, 5.75], [3.88, 2.62, 7.52], [7.55, 0.47, 4.45], [9.02, 5.59, 1.88], [1.02, 8.74, 2.16], [5.44, 4.48, 9.04], [9.3, 0.32, 1.92], [1.94, 0.72, 6.46], [9.0, 7.26, 7.28], [1.91, 4.94, 7.89], [6.71, 3.73, 1.14], [4.76, 1.11, 5.11], [0.13, 9.76, 8.28], [0.52, 4.05, 0.08], [4.14, 4.85, 1.28], [5.19, 1.48, 9.9], [9.55, 1.45, 6.56], [2.71, 9.59, 9.9], [8.17, 3.44, 5.02], [6.04, 8.65, 10.16], [9.64, 3.25, 2.66], [8.39, 5.22, 9.56]]}}, "density": {"method": "The volume that VASP's r²SCAN+rVV10 gave after the learned potential's quench.", "known_error": "It was 4% from the measured density (root mean square) in 45 oxide glasses and dense films.", "g_per_cm3": 2.93}, "thermal_conductivity": {"method": "Calculated by the harmonic theory of Allen and Feldman, in r²SCAN+rVV10 without spin, by our plane-wave PAW DFT code. That relaxed the cell's atoms again at its volume, to 0.003 eV/Å, and found its force constants by perturbation theory, at 500 eV and Γ. They were interpolated to 4×4×4 wavevectors, with the long-ranged forces of the Born charges. A mode's diffusivity sums its couplings to the others by the heat flux, and we gave that sum's delta function a Gaussian's standard deviation of 1.7 meV, which is four spacings of the lower half of the modes. The modes have Bose–Einstein statistics, and the structure is frozen at every temperature. Anharmonicity, the long free paths of sound waves, any electrons' heat and a film's interfaces are left out.", "known_error": "It usually reads low, and it failed its check on films. For about 55 bulk oxide glasses at room temperature, it gave a median 0.8 of the measured value, and 0.65 to 1.1 for eight in ten. About a quarter of those were measured as diffusivities, which we multiplied by our own heat capacities. For 19 oxide and nitride films the median was 0.8 too, but that range was 0.5 to 1.6, and it predicted the changes between one laboratory's films no better than assuming none. In–Zn and In–Ga–Zn oxides read 0.45 to 0.75, and no oxide of Hf or Zr could be checked. Other temperatures are nearly unchecked, and the cold values can be much lower still, as Si₃N₄'s was at 100 K.", "cautions": ["Some of these results are doubtful; see the notes after them."], "at_300_k_w_per_m_k": 1.27, "along_x_y_and_z_at_300_k_w_per_m_k": [1.2, 1.35, 1.27], "by_temperature_w_per_m_k": {"100 K": 0.483, "150 K": 0.771, "200 K": 0.989, "250 K": 1.15, "300 K": 1.27, "400 K": 1.43, "500 K": 1.53, "600 K": 1.59}, "notes_on_the_results": {"cautions": ["In this cell, halving or doubling the Gaussian changes the value at 100 K by 13%."]}}, "dielectric_response": {"method": "Perturbation theory in r²SCAN+rVV10 by our DFT code, on a shifted 2×2×2 mesh, with the ions' part from the harmonic modes at Γ. One soft mode can dominate that part in a cell.", "known_error": "These weren't themselves checked against measurements. In 356 oxide cells both constants were a median 2% above those of a method in VASP, whose static constant erred by about 25% against measured oxides. That one was 1.6 to 1.8 times too high for five of nine films with much La or Zr, and only 0.4 to 0.6 of the four highest measured constants, those of Nb₂O₅, SrTa₂O₆, LaLuO₃ and a bismuth borate.", "electronic_dielectric_constant": 3.35, "static_dielectric_constant": 7.98, "mean_born_charges_e": {"Al": 2.8, "N": -2.29, "O": -1.95, "Si": 3.19}}, "run_times": ["r²SCAN+rVV10 relaxation, perturbation theory with a field and Allen–Feldman sums in our DFT code (97 atoms): 352 s on 16 vCPUs (AMD EPYC)."]}